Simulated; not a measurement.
{"formula": "Mg2Ag5Zn5", "space_group": "C2/m", "property": "electric field gradients and quadrupole couplings", "method": {"name": "r²SCAN", "program": "dft", "known_error": "In our tests on 74 crystals, 83 quadrupole couplings of various elements lay typically 10% from the measured ones, and within 25% four times in five, though small ones can be far off."}, "notes": ["The gradients are for atoms at rest. Vzz is the tensor's principal value of largest size. A coupling is the size of eQVzz/h, for the isotope's tabulated quadrupole moment Q (Stone, IAEA, INDC(NDS)-0833, 2021). A site's number counts its element's sites in the structure's order."], "caution": "Some of these results are doubtful; see the notes after them.", "values": {"sites": {"Mg": {"Vzz_1e21_V_per_m2": 0.25, "asymmetry": 0.23, "isotope": "25Mg", "quadrupole_coupling_size_MHz": 1.18, "highest_NQR_line_MHz": 0.35}, "Ag1": {"Vzz_1e21_V_per_m2": -3.66, "asymmetry": 0.63}, "Ag2": {"Vzz_1e21_V_per_m2": 2.92, "asymmetry": 0.54}, "Ag3": {"Vzz_1e21_V_per_m2": -2.28, "asymmetry": 0.4}, "Zn1": {"Vzz_1e21_V_per_m2": -0.82, "asymmetry": 0.97, "isotope": "67Zn", "quadrupole_coupling_size_MHz": 2.43, "highest_NQR_line_MHz": 0.646}, "Zn2": {"Vzz_1e21_V_per_m2": -1.06, "asymmetry": 0.48, "Vzz_axis": "along its bonds to Ag and Zn", "isotope": "67Zn", "quadrupole_coupling_size_MHz": 3.13, "highest_NQR_line_MHz": 0.903}, "Zn3": {"Vzz_1e21_V_per_m2": 1.39, "asymmetry": 0.57, "Vzz_axis": "along b", "isotope": "67Zn", "quadrupole_coupling_size_MHz": 4.09, "highest_NQR_line_MHz": 1.16}}}, "structure": {"cell": {"a": 12.79, "b": 3.577, "c": 9.579, "beta": 118.39}, "sites": [["Mg", "4i", 0.4144, 0, 0.7463], ["Ag", "2a", 0, 0, 0], ["Ag", "4i", 0.0887, 0, 0.7554], ["Ag", "4i", 0.1649, 0, 0.5106], ["Zn", "2d", 0, 0.5, 0.5], ["Zn", "4i", 0.2509, 0, 0.238], ["Zn", "4i", 0.3311, 0, 0.9956]], "relaxed_in": "r²SCAN", "starting_structure": "a calculated one from the Alexandria database"}, "ground_state": {"method": "r²SCAN", "program": "dft", "energy_above_hull_meV_per_atom": 30, "magnetic_order": "none"}, "notes_on_the_results": {"notes": ["At Zn1, a coarser mesh of k-points changes the gradient by 14%.", "At Zn2, a coarser mesh of k-points changes the gradient by 6%.", "At Mg, Ag1, Ag2 and Ag3, a coarser mesh of k-points may change the gradient by up to a quarter, or by 0.04 × 10²¹ V/m² where it is small.", "Where the asymmetry is near 1, Vzz's sign and axis say little."]}, "run_times": {"this_property": ["r²SCAN single point with electric field gradients, 2 runs (12 atoms): 8 s (480 k-points) and 26 s (960 k-points) on 16 vCPUs (AMD EPYC)."]}}